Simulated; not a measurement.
{"formula": "CoSnSe3", "space_group": "P2_1/m", "property": "Bader charges", "method": {"name": "r²SCAN+rVV10, with Bader's analysis of the density", "program": "our DFT code", "known_error": "In our tests on over 100 crystals, our DFT code's and VASP's mean charges of an element differed by 0.01 e in the median, and by about 0.3 e at most, in perchlorates, where our DFT code's match a calculation with all the electrons."}, "notes": ["Sites are numbered by element in the order of the structure's list, and are given only where an element's atoms differ by 0.05 e or more.", "A Bader charge is not an oxidation state: in a salt it's usually smaller, and in an alloy it also counts how the atoms share the space.", "Our own script averages the atoms' charges, and gives any maximum of the density on a bond between two like atoms of a non-metal or metalloid to those atoms.", "Electrons between the atoms, as in an electride, count as an atom's unless the density has a maximum there.", "The values leave out spin–orbit coupling."], "structure": {"cell": {"a": 6.55, "b": 3.674, "c": 8.944, "beta": 90.95}, "sites": [["Co", "2e", 0.0785, 0.25, 0.1691], ["Sn", "2e", 0.4196, 0.25, 0.7991], ["Se", "2e", 0.0487, 0.25, 0.6827], ["Se", "2e", 0.3692, 0.25, 0.3407], ["Se", "2e", 0.8004, 0.25, 0.9859]], "relaxed_in": "r²SCAN+rVV10", "starting_structure": "a calculated one from the Alexandria database"}, "values": {"mean_charges_e": {"Co": 0.6, "Sn": 1.05, "Se": -0.55}, "charges_of_unlike_sites_e": {"Se1": -0.48, "Se2": -0.6, "Se3": -0.57}, "mean_basin_volumes_Å3": {"Co": 10.8, "Sn": 19.7, "Se": 25.7}}, "ground_state": {"method": "r²SCAN+rVV10", "program": "our DFT code", "energy_above_hull_meV_per_atom": 90, "magnetic_order": "none"}, "run_times": {"this_property": ["Our DFT code, r²SCAN+rVV10 single point with Bader charges (10 atoms, 400 k-points): 10 s on 16 vCPUs (AMD EPYC)."]}}